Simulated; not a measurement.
{"formula": "Rh2O3", "space_group": "R-3c", "property": "the gap in a hybrid whose exact exchange follows the crystal's screening at every distance", "method": {"name": "a range-separated dielectric-dependent hybrid, starting from the crystal as relaxed in r²SCAN", "program": "dft", "run_in": "DD-RSH-CAM with spin–orbit coupling", "in_general": "DD-RSH-CAM (Chen et al., 2018, Phys. Rev. Materials 2, 073803) has full exact exchange at short range, and at long range a share 1/ε∞, by r²SCAN. Elements beyond Ni bring spin–orbit coupling, except beside some lanthanides. Zero-point motion is omitted. On 37 semiconductors without O or Cu, at measured cells, its mean error was 0.16 eV, and plain HSE06's 0.22. Many oxides' gaps are 0.5 to 1 eV too wide. The DFT code gives the permittivity, the screening and the levels. Our own scripts fit the range, and find the band edges, taking levels between the k-mesh's points from a like hybrid of shorter range.", "caveats": ["Where a band edge is made of d levels whose shell isn't full, DD-RSH-CAM's gap can be far too wide: by 1 to 3 eV in the monoxides from MnO to NiO (Liu et al., 2020, J. Phys.: Condens. Matter 32, 015502). In our tests it is 0.7 eV too wide in TiO₂, whose shell is empty, and in LiCoO₂, whose cobalt has no moment, it is 6.5 eV where HSE06 gives 4.2."]}, "notes": ["The DFT code calculated the crystal as relaxed in r²SCAN, with no atom moved, and made its orbitals self-consistent in the dielectric-dependent hybrid DD-RSH-CAM. Here its share of exact exchange falls from 100% at short range to 7.0% at long range, and the rest is PBE's. The share is half way down when two electrons are 0.32 Å apart.", "Where a band edge is made of d levels whose shell isn't full, DD-RSH-CAM's gap can be far too wide: by 1 to 3 eV in the monoxides from MnO to NiO (Liu et al., 2020, J. Phys.: Condens. Matter 32, 015502). In our tests it is 0.7 eV too wide in TiO₂, whose shell is empty, and in LiCoO₂, whose cobalt has no moment, it is 6.5 eV where HSE06 gives 4.2."], "values": {"band_gap_by_DD-RSH-CAM_in_eV": 2.59, "excess_of_the_least_direct_gap_over_the_band_gap_by_DD-RSH-CAM_in_eV": 0.18, "electronic_permittivity_by_r²SCAN": 14.22, "inverse_range_of_the_screening_in_Å⁻¹": 1.5}, "structure": {"cell": {"a": 5.139, "c": 13.879}, "sites": [["Rh", "12c", 0, 0, 0.151], ["O", "18e", 0.2998, 0, 0.25]], "relaxed_in": "r²SCAN", "starting_structure": "a calculated one from the Materials Project"}, "notes_on_the_results": {"notes": ["The share at long range is the inverse of the electronic permittivity, which by perturbation theory in r²SCAN is 14.2, the mean of the principal values 13.7, 13.7 and 15.3.", "The inverse range, μ = 1.50 Å⁻¹, is fitted to the screening, as calculated at 452 wavevectors in the random-phase approximation on r²SCAN's bands.", "Band gap in DD-RSH-CAM, with spin–orbit coupling: 2.59 eV, indirect, from Γ to a point near k = (0, 0.43, 0.75). The least direct gap is 2.77 eV, at a point near k = (0, 0.22, 0.27). Without the coupling the band gap is 2.60 eV. Here k is in the reciprocal axes of the conventional cell."]}, "run_times": {"this_calculation": ["r²SCAN DFPT permittivity and Born charges with their ground state (10 atoms, 6×6×6 k-mesh, 6×6×6 k-mesh for the field's response in a reduced basis): 1.9 min on 16 vCPUs (Intel Xeon).", "RPA@r²SCAN dielectric matrix at one q-point with its ground state (10 atoms, 4 k-points, 950 empty bands, 150 eV screening cutoff): 3 s on 16 vCPUs (AMD EPYC).", "DD-RSH-CAM single point (10 atoms, 196 k-points): 80 s on 16 vCPUs (Intel Xeon).", "DD-RSH-CAM's screened stand-in single point with band energies (10 atoms, 196 k-points, bands at 2 k-points): 65 s on 16 vCPUs (Intel Xeon).", "r²SCAN+SOC single point with band energies (10 atoms, 5×5×5 k-mesh, with a search for the band edges over many further k-points): 52 s on 16 vCPUs (Intel Xeon).", "DD-RSH-CAM+SOC single point (10 atoms, 196 k-points): 2.4 min on 16 vCPUs (AMD EPYC).", "DD-RSH-CAM's screened stand-in+SOC single point with band energies (10 atoms, 196 k-points, bands at 2 k-points): 3.2 min on 16 vCPUs (AMD EPYC).", "Together these used 2.9 vCPU-hours."]}}